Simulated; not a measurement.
{"formula": "CsIO3", "space_group": "R3m", "property": "the band gap in LAK, TASK, mTASK or HLE17, semilocal stand-ins for a hybrid", "method": {"name": "a meta-GGA made for gaps, starting from the crystal as relaxed in r²SCAN", "program": "VASP 6.6.1", "settings": {"functional": "HLE17"}, "run_in": "HLE17", "in_general": "Each meta-GGA is self-consistent on the ground state's structure and magnetic order, without spin–orbit coupling. Against measured gaps, our mean signed errors for s–p semiconductors and for insulators over 4.5 eV were: TASK +0.1 and −0.5 eV, mTASK +0.4 and +0.5, LAK −0.2 and −2.4, HLE17 −0.3 and −1.7, and r²SCAN −0.6 and −2.5. All were low for oxides with empty d shells, and TASK averaged −0.7 in oxides and fluorides. VASP gives the levels, and our own scripts find the band edges. Any check in GPAW calls Libxc through a wrapper of our own for LAK and HLE17, and makes some of its PAW files afresh.", "caveats": ["HLE17's authors scaled its exchange and correlation empirically, partly to match semiconductors' measured band gaps, and this crystal may have been among those used."]}, "structure": {"cell": {"a": 6.632, "c": 8.122}, "sites": [["Cs", "3a", 0, 0, 0], ["I", "3a", 0, 0, 0.4823], ["O", "9b", 0.1399, 0.8601, 0.3787]], "relaxed_in": "r²SCAN", "starting_structure": "a calculated one from the Open Quantum Materials Database"}, "values": {"band_gap_in_HLE17_in_eV": 3.68, "excess_of_the_least_direct_gap_over_the_band_gap_in_HLE17_in_eV": 0}, "notes_on_the_results": {"notes": ["Band gap in HLE17, by VASP, on the structure that r²SCAN gave: 3.68 eV, direct, at the zone-boundary point k = (0, 1, 0.5). Here k is in the reciprocal axes of the conventional cell.", "Band gap in r²SCAN itself, by our DFT code in the ground state: 3.51 eV, direct, at the zone-boundary point k = (0, 1, 0.5)."]}, "run_times": {"this_calculation": ["VASP, HLE17 ground state and band-edge search (5 atoms, 108 k-points): 42 s on 16 vCPUs (Intel Xeon)."]}}